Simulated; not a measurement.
{"formula": "NdS2", "space_group": "P2_1/c", "property": "infrared spectrum", "method": {"name": "r²SCAN, from the harmonic vibrations at Γ and the Born charges", "program": "our DFT code", "known_error": "In our tests of r²SCAN on 200 measured infrared and Raman lines of 41 crystals, half of the frequencies were within 1.6% and nine in ten within 7%, soft ones worst, but no intensity was compared with a measurement; none of those tests used our PAW files with 4f in the core."}, "notes": ["By symmetry, the optical modes are 9Ag + 9Bg, seen in Raman spectra alone; and 8Au + 7Bu, seen in infrared spectra alone.", "Only a few kinds of bond are examined in naming a mode's motion, so it may also stretch others.", "The lines are at their harmonic, transverse frequencies. Stability away from Γ wasn't calculated. Intensities are areas, averaged over directions and for a mole of the formula as it's written. A relative one has the largest as 100, and is null where symmetry forbids the line. Brackets give the direction of the field that is absorbed. Only the main shares of the kinetic energy are given.", "The remaining notes are on the crystal's structure and ground state.", "Nd is calculated as trivalent, with its 4f electrons held in the core, so their moment and levels are left out. Its PAW file is pslibrary's, regenerated with an added f projector that was set by agreement with VASP."], "structure": {"cell": {"a": 8.13, "b": 4.052, "c": 8.074, "beta": 90.05}, "sites": [["Nd", "4e", 0.2244, 0.2099, 0.3704], ["S", "4e", 0.1328, 0.7383, 0.1255], ["S", "4e", 0.4973, 0.6545, 0.3928]], "relaxed_in": "r²SCAN", "starting_structure": "a calculated one from the Materials Project"}, "values": {"infrared_active_lines": 15, "strongest_line_cm-1": 208, "its_intensity_km_per_mol": 348, "total_intensity_km_per_mol": 1275, "highest_polar_longitudinal_frequency_cm-1": 306, "lines": [{"frequency_cm-1": 69, "symmetry": "Bg", "relative_intensity": null, "raman_active": true, "kinetic_energy": "Nd 95%"}, {"frequency_cm-1": 71, "symmetry": "Ag", "relative_intensity": null, "raman_active": true, "kinetic_energy": "Nd 95%"}, {"frequency_cm-1": 81, "symmetry": "Bu (⊥ b)", "relative_intensity": 0, "raman_active": false, "kinetic_energy": "Nd 91%"}, {"frequency_cm-1": 85, "symmetry": "Au (∥ b)", "relative_intensity": 3, "raman_active": false, "kinetic_energy": "Nd 88%"}, {"frequency_cm-1": 85, "symmetry": "Ag", "relative_intensity": null, "raman_active": true, "kinetic_energy": "Nd 97%"}, {"frequency_cm-1": 102, "symmetry": "Bg", "relative_intensity": null, "raman_active": true, "kinetic_energy": "Nd 91%"}, {"frequency_cm-1": 121, "symmetry": "Bu (⊥ b)", "relative_intensity": 23, "raman_active": false, "kinetic_energy": "S 85%", "motion": "shifts S₂ groups"}, {"frequency_cm-1": 127, "symmetry": "Au (∥ b)", "relative_intensity": 17, "raman_active": false, "kinetic_energy": "S 85%", "motion": "shifts S₂ groups"}, {"frequency_cm-1": 140, "symmetry": "Bu (⊥ b)", "relative_intensity": 21, "raman_active": false, "kinetic_energy": "S 90%", "motion": "shifts S₂ groups"}, {"frequency_cm-1": 152, "symmetry": "Au (∥ b)", "relative_intensity": 11, "raman_active": false, "kinetic_energy": "Nd 79%, S 21%"}, {"frequency_cm-1": 152, "symmetry": "Bg", "relative_intensity": null, "raman_active": true, "kinetic_energy": "Nd 91%"}, {"frequency_cm-1": 155, "symmetry": "Ag", "relative_intensity": null, "raman_active": true, "kinetic_energy": "Nd 97%"}, {"frequency_cm-1": 157, "symmetry": "Bu (⊥ b)", "relative_intensity": 48, "raman_active": false, "kinetic_energy": "S 88%", "motion": "stretches Nd–S"}, {"frequency_cm-1": 159, "symmetry": "Au (∥ b)", "relative_intensity": 37, "raman_active": false, "kinetic_energy": "S 80%, Nd 20%", "motion": "stretches Nd–S"}, {"frequency_cm-1": 176, "symmetry": "Ag", "relative_intensity": null, "raman_active": true, "kinetic_energy": "S 97%", "motion": "stretches Nd–S"}, {"frequency_cm-1": 180, "symmetry": "Au (∥ b)", "relative_intensity": 2, "raman_active": false, "kinetic_energy": "S 94%", "motion": "shifts S₂ groups"}, {"frequency_cm-1": 202, "symmetry": "Bg", "relative_intensity": null, "raman_active": true, "kinetic_energy": "S 92%", "motion": "stretches Nd–S"}, {"frequency_cm-1": 208, "symmetry": "Bu (⊥ b)", "relative_intensity": 100, "raman_active": false, "kinetic_energy": "S 73%, Nd 27%", "motion": "stretches Nd–S"}, {"frequency_cm-1": 218, "symmetry": "Au (∥ b)", "relative_intensity": 16, "raman_active": false, "kinetic_energy": "S 86%", "motion": "shifts S₂ groups"}, {"frequency_cm-1": 228, "symmetry": "Bg", "relative_intensity": null, "raman_active": true, "kinetic_energy": "S 96%"}, {"frequency_cm-1": 238, "symmetry": "Au (∥ b)", "relative_intensity": 31, "raman_active": false, "kinetic_energy": "S 94%", "motion": "stretches Nd–S"}, {"frequency_cm-1": 251, "symmetry": "Bu (⊥ b)", "relative_intensity": 49, "raman_active": false, "kinetic_energy": "S 94%", "motion": "stretches Nd–S"}, {"frequency_cm-1": 253, "symmetry": "Ag", "relative_intensity": null, "raman_active": true, "kinetic_energy": "S 100%"}, {"frequency_cm-1": 260, "symmetry": "Bg", "relative_intensity": null, "raman_active": true, "kinetic_energy": "S 94%", "motion": "turns S₂ groups"}, {"frequency_cm-1": 264, "symmetry": "Ag", "relative_intensity": null, "raman_active": true, "kinetic_energy": "S 96%", "motion": "stretches Nd–S"}, {"frequency_cm-1": 267, "symmetry": "Ag", "relative_intensity": null, "raman_active": true, "kinetic_energy": "S 97%", "motion": "turns S₂ groups"}, {"frequency_cm-1": 271, "symmetry": "Bu (⊥ b)", "relative_intensity": 0, "raman_active": false, "kinetic_energy": "S 100%", "motion": "stretches Nd–S"}, {"frequency_cm-1": 282, "symmetry": "Bg", "relative_intensity": null, "raman_active": true, "kinetic_energy": "S 99%", "motion": "turns S₂ groups"}, {"frequency_cm-1": 295, "symmetry": "Au (∥ b)", "relative_intensity": 6, "raman_active": false, "kinetic_energy": "S 98%", "motion": "stretches Nd–S"}, {"frequency_cm-1": 300, "symmetry": "Ag", "relative_intensity": null, "raman_active": true, "kinetic_energy": "S 100%", "motion": "turns S₂ groups"}, {"frequency_cm-1": 307, "symmetry": "Bg", "relative_intensity": null, "raman_active": true, "kinetic_energy": "S 98%", "motion": "stretches Nd–S"}, {"frequency_cm-1": 393, "symmetry": "Bg", "relative_intensity": null, "raman_active": true, "kinetic_energy": "S 99%", "motion": "stretches S–S"}, {"frequency_cm-1": 406, "symmetry": "Ag", "relative_intensity": null, "raman_active": true, "kinetic_energy": "S 100%", "motion": "stretches S–S"}]}, "ground_state": {"method": "r²SCAN", "program": "our DFT code", "energy_above_hull_meV_per_atom": 0, "magnetic_order_without_4f_moments": "none"}, "notes_on_the_results": {"notes": ["The Born charges, as means over directions and each element's atoms, are 4.11 for Nd and −2.05 for S. A line's dipole needn't follow from the mean Born charges, since their principal values run from −3.11 to −0.17 for S.", "The remaining notes are on the crystal's structure and ground state.", "At its size, the gap in r²SCAN is typically 20 to 40% too narrow, by our tests, and can be under half the real one."]}, "run_times": {"this_property": ["Our DFT code, r²SCAN DFPT Γ-point phonons, permittivity and Born charges with their ground state (12 atoms, 80 k-points, 160-point k-mesh for the field's response in a reduced basis, 896-point k-mesh for the sum of the electric susceptibility): 5.2 min on 16 vCPUs (AMD EPYC)."]}}